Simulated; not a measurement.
{"formula": "K7PbBi2B15O30", "space_group": "R32", "property": "surface energy and band edges", "of": {"face": "(1 0 -1 4)", "termination": "Bi (out of BiO), with O (out of 3 O) at 0.58 Å, O at 0.80 Å, B2O2 (out of B2O4) at 1.48 Å, O (out of B2O3) at 1.66 Å, half a plane of K4O2 at 2.01 Å, O at 2.25 Å, B2O2 (out of B2O3) at 2.39 Å, 2 O (out of B2O4) at 2.63 Å, B at 2.80 Å, B at 2.95 Å, BO at 3.06 Å, 2 O (out of 3 O) at 3.41 Å, BiO at 3.64 Å, K3PbB at 3.87 Å, O (out of BiO) at 4.10 Å and 3 O at 4.30 Å beneath it as cut"}, "method": {"name": "r²SCAN on a slab", "program": "dft"}, "notes": ["The cut isn't flat, but goes round some atoms.", "The cut breaks 16.7 K–O (2.78 to 3.54 Å), 3.7 Bi–O (2.37 Å) and 1.9 Pb–O (2.57 Å) bonds per nm², for the two new faces together.", "The slab is bare and stoichiometric. A learned potential (PET-OMat) chose its cut and starting positions, from which r²SCAN relaxed it, with its middle held.", "The values leave out spin–orbit coupling.", "The remaining notes are on the crystal's structure and ground state.", "With spin–orbit coupling a gap in r²SCAN is usually too narrow, so it needn't be nearer the real one than the gap without."], "caution": "Some of these results are doubtful; see the notes after them.", "structure": {"cell": {"a": 13.327, "c": 15.397}, "sites": [["K", "3a", 0, 0, 0], ["K", "9d", 0.4878, 0, 0], ["K", "9e", 0.4721, 0, 0.5], ["Pb", "3b", 0, 0, 0.5], ["Bi", "6c", 0, 0, 0.265], ["B", "9d", 0.7485, 0, 0], ["B", "18f", 0.083, 0.557, 0.2839], ["B", "18f", 0.0971, 0.5634, 0.7993], ["O", "18f", 0.0094, 0.8186, 0.0771], ["O", "18f", 0.0185, 0.4952, 0.2117], ["O", "18f", 0.034, 0.5974, 0.3432], ["O", "18f", 0.0493, 0.1434, 0.6265], ["O", "18f", 0.0579, 0.1766, 0.1958]], "relaxed_in": "r²SCAN", "starting_structure": "a calculated one from the Materials Cloud three-dimensional crystals database, as copied in the data set Massive Atomic Diversity", "slab": {"atoms": 165, "thickness_A": 11.0, "surface_cell": {"a": 13.33, "b": 16.22, "gamma": 90.0}}}, "values": {"surface_energy_J_per_m2": null, "ionisation_energy_eV": null, "electron_affinity_eV": null}, "ground_state": {"method": "r²SCAN", "program": "dft", "energy_above_hull_meV_per_atom": 19, "magnetic_order": "none"}, "notes_on_the_results": {"notes": ["More than 3.5 Å below the face, neighbouring atoms move 0.7 Å against each other as the slab relaxes, so it may no longer be a piece of this crystal. So its figures are unreliable, and none is given as a value.", "The remaining notes are on the crystal's structure and ground state.", "The ground state's band edges weren't searched for again with spin–orbit coupling, so its gap with that may be too wide.", "Without spin–orbit coupling, a wide gap in r²SCAN of an oxide of Bi is typically within about 10% of the measured edge of absorption."], "on_the_method": {"known_error": "None applies, since it gives no value."}}, "run_times": {"this_property": ["The learned potential PET-OMat, first guess at the structure, which DFT may not use (55 atoms): 17 s on 4 vCPUs (AMD EPYC).", "The learned potential PET-OMat, screening and relaxations of candidate slabs, 7 runs: from 9 s (at most 128 atoms) to 26 min (at most 200 atoms, 5 faces) on 16 vCPUs, summing to 58 min.", "r²SCAN single point, 17 runs: from 9 s (55 atoms, 3×3×3 k-mesh) to 9.6 min (165 atoms, 25 k-points, cell with vacuum) on 16 vCPUs, summing to 55 min.", "r²SCAN single point, 2 runs (55 atoms, 20 k-points): 27 to 32 s each on 4 vCPUs (AMD EPYC).", "r²SCAN relaxation in a fixed cell, 3 runs (cell with vacuum): from 53 s (110 atoms, 4 k-points, 8 steps) to 1.9 min (165 atoms, 4 k-points, 10 steps) on 16 vCPUs (AMD EPYC), summing to 4.4 min.", "r²SCAN single point with band energies, 2 runs: 11 s (55 atoms, 3×3×3 k-mesh, bands at 1 k-point) and 5.7 min (165 atoms, 6 k-points, bands at 12 k-points, cell with vacuum) on 16 vCPUs.", "r²SCAN single point with band energies (55 atoms, 2×2×2 k-mesh, bands at 1 k-point): 14 s on 4 vCPUs (AMD EPYC).", "HSE06 single point (55 atoms, 2×2×2 k-mesh): 27 s on 16 vCPUs (AMD EPYC).", "Together these used 33 vCPU-hours.", "These runs were for 6 cuts of its faces together."]}}